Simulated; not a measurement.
{"formula": "Ag2AuPSe4", "space_group": "I-4", "property": "piezoelectric response", "method": {"name": "r²SCAN+rVV10, from the Berry phases and stresses of strained cells, the Born charges and the vibrations at Γ, at 0 K, with the response to a field in r²SCAN", "program": "dft", "known_error": "In our tests of r²SCAN on three crystals like wurtzite, d₃₃ was 2 to 20% from the measured one, and a soft crystal's coefficients, or those whose electrons' and atoms' parts largely cancel, can be much further off."}, "notes": ["The values leave out spin–orbit coupling.", "The remaining notes are on the crystal's structure and ground state.", "r²SCAN+rVV10 puts Cu's and Ag's filled d levels too high, so such a compound's gap is typically 0.6 to 1.1 eV too narrow, and can close."], "values": {"largest_longitudinal_e_C_per_m2": null, "largest_longitudinal_d_pC_per_N": null, "largest_shear_d_pC_per_N": null, "size_of_hydrostatic_d_pC_per_N": null, "largest_longitudinal_g_mV_m_per_N": null, "largest_thickness_coupling_k2_percent": null, "largest_shear_thickness_coupling_k2_percent": null, "largest_clamped_film_e31f_C_per_m2": null, "largest_harvesting_figure_GPa": null, "e_C_per_m2": null, "d_pC_per_N": null}, "structure": {"cell": {"a": 5.935, "c": 11.111}, "sites": [["Ag", "2a", 0, 0, 0], ["Ag", "2c", 0, 0.5, 0.25], ["Au", "2b", 0, 0, 0.5], ["P", "2d", 0, 0.5, 0.75], ["Se", "8g", 0.2172, 0.2775, 0.6348]], "relaxed_in": "r²SCAN+rVV10", "starting_structure": "a calculated one from the Alexandria database"}, "ground_state": {"method": "r²SCAN+rVV10", "program": "dft", "energy_above_hull_meV_per_atom": 106, "magnetic_order": "none"}, "notes_on_the_results": {"notes": ["No reliable coefficients were found. A vibration at Γ is imaginary, at 37i cm⁻¹, so in r²SCAN+rVV10 the crystal would distort, unless zero-point motion or heat holds it. The response to a strain is given only at a minimum. That vibration's kinetic energy is 39% Au, 34% Ag and 26% Se.", "Its numbers would have been too unsure to count in any case. In r²SCAN+rVV10 the least direct gap is only 0.24 eV, under our limit of 0.3 eV, below which the response to a field may not be converged."]}, "run_times": {"this_property": ["r²SCAN+rVV10 finite-difference Γ-point phonons with their ground state, 2 runs (8 atoms): 2.2 min (200 k-points) and 8.4 min (800 k-points) on 16 vCPUs (Intel Xeon).", "r²SCAN DFPT permittivity and Born charges with their ground state (8 atoms, 200 k-points, further k-points of its own for the field's response): 3.6 min on 16 vCPUs (Intel Xeon).", "Together these used 3.8 vCPU-hours."]}}